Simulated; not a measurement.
{"subject": "A step of wet etching: the Si–O bond of Si(OSiH₃)₂(OH)–OSiH₃, attacked in water by water, helped by ethylenediamine, with 3 further water molecules", "context": "The cluster is a free molecule that stands for one site of SiO₂, with no lattice to hold it. The etchant is met in amine etchants and strippers. Clusters and etchants are crossed systematically, so this needn't be a workable etch, and one step's rate isn't a film's etch rate.", "cluster_smiles": "O[Si:1](O[SiH3])(O[SiH3])[O:2][SiH3]", "etchant_smiles": "[OH2:3].NCCN", "numbered_atoms": "1 is the centre, 2 leaves it, and 3 or an atom like it attacks. Protons on N, O, S and halogens are free to move, so the names are of the starting forms.", "total_charge": 0, "method": {"search": "A learned potential (OrbMol-v2), with a correction for the solvent that we fitted to DFT, searched at random for the complexes, intermediates and saddles, with protons passing directly or by way of the other molecules. It kept only paths on which the named etchant breaks the named bond, though a water may bind the centre too, and which leave the cluster's other bonds whole. So an attack by another of the molecules, on another bond or on a capping group may be faster. Most of that search ran on a quicker network that we taught to copy the potential, which then refined the lowest. All structures are closed shells, so no path by way of radicals, or of the solid's own electrons and holes, was searched.", "structures_and_vibrations": "B3LYP-D4 in PySCF, in a C-PCM continuum of water with SMD's radii (but at least 2 Å for metals), then converged the lowest candidates, followed each saddle downhill to both its ends by relaxations in short steps, and gave the vibrations, by differences of its forces. Its basis is def2-SVP on H to F, and def2-TZVP on heavier atoms without the main groups' f functions, with diffuse functions on N, chalcogens and halogens. Every structure, vibration and energy here is from DFT or beyond. ", "energies": "Final energies are single points by PySCF, in the def2-TZVPD basis with density fitting, in SMD's continuum of water at 25 °C, with SMD18's radii for Br and I and at least 2 Å for each metal. Elements past Kr have def2's scalar-relativistic core potentials, and there is no other relativity, no spin–orbit coupling and no counterpoise correction. The second continuum is C-PCM, with 1.2 times the van der Waals radii (1.32 Å for H, and at least 2.4 Å for metals) and no surface tensions. The values in a vacuum are on the same structures. There most ions with two or more negative charges don't bind their last electrons, which only the basis holds in. CCSD(T) is a composite estimate of its basis limit in a vacuum, with ωB97M-V's solvation energy added: Hartree–Fock in quadruple zeta, MP2's correlation extrapolated from triple and quadruple zeta (both by PySCF), and Psi4's DLPNO-CCSD(T) less its local MP2 in triple zeta, with its normal cut-offs, but for a tight one on pairs and looser ones on triples. The bases are jun-cc-pV(n+d)Z for H, B to F and Al to Cl, cc-pwCVnZ for the d block, and aug-cc-pwCVnZ less its highest diffuse shell for the heavier p block, with core potentials from Cu on. The d block's outer cores and the heavier p block's d shells are correlated, and other cores are frozen. On 14 small reactions of ours, the local approximation was 0.014 eV (0.6% of their mean size) from canonical CCSD(T) on average, and at most 0.04 eV (3%), and bound every complex a little too weakly.", "charges_and_bond_orders": "Charges, Wiberg's bond orders (both in intrinsic atomic orbitals) and frontier levels are ωB97M-V's in SMD. Atoms are numbered by their lines in that point's own structure, and angles are in degrees.", "free_energies": "A free energy adds to each method's energy the zero-point and thermal terms of a rigid rotor and harmonic oscillator, with Grimme's free-rotor entropy for soft modes, at 1 mol/L. Each state is the lowest arrangement that was found for it, with no symmetry number or entropy of conformers, so values are for one bond. Changes of conformer and of hydrogen bonds, the moves of protons away from an intermediate's centre or within the reactants' and products' complexes, and a metal's uptake of water are all taken to be fast.", "barriers_and_rates": "The barrier is the largest rise in free energy along the path, from the separate reactants, their complex, or any intermediate that is reached before that rise's top. B3LYP-D4, with estimated thermal terms, judges which minima off the path are so reached. But where such a minimum seemed deep enough to raise the barrier, and its way in lay within about 30 kJ/mol of that top, ωB97M-V at 25 °C settles it for all methods. Every method's barrier is along the path that is lowest by ωB97M-V, which needn't be its own lowest. Rates are Eyring's, with no tunnelling or recrossing. The continuum is that of pure water at 25 °C at every temperature, which is a rough stand-in for a hot or concentrated bath, and its own entropy is counted in the energy. Bringing molecules together costs a gas's entropy here, so a barrier from the separate reactants probably grows too fast with temperature, by roughly 15 kJ/mol in 100 K, and these rates give no reliable activation energy."}, "known_errors": "These calculations missed their check against measurements, in every method. On 31 measured rates of molecules in water, ωB97M-V's barriers are 13 kJ/mol (17%) off on average, which is over a hundredfold in rate. It orders 49 of 53 clearly different pairs of molecules' rates rightly, but its differences are about as far off as the measured ones are large. Against 19 etch rates of Si, Ge and their compounds, each taken as one site's barrier, it's 27 kJ/mol (30%) off, and orders only 16 of 21 clear pairs rightly, so it doesn't predict selectivities. Its 22 activation energies are 30 kJ/mol (51%) too low on average. No molecule tested an oxidation, fluoride's attack on Si, or any bond of Si or Ge but Si–O, and nothing tested HfO₂, ZrO₂, a low-k film or any III–V compound but AlN. For Si–O bonds, ωB97M-V's barriers are 13 kJ/mol (19%) too high on average for four methylsiloxanes with H₃O⁺ and OH⁻, but 30 (30%) too low against six etch rates of silica. Water's own path also runs in such a bath, so a barrier above water's doesn't mean that this etchant slows the step. In our own tests, three new searches in place of the one, with an earlier and less thorough way of following them up, moved 102 barriers by 4 kJ/mol (6%) on average, 13 of them by over 10, and by at most 26. Converging and vibrating the structures again in a triple-zeta basis on every atom moved 21 smaller cases' barriers by 1.2 kJ/mol (1.4%) on average, and by at most 4. The forces leave out the grid's response. Adding it, on a finer grid, moved 34 structures' free energies by 0.3 kJ/mol on average (0.4% of a typical barrier), and by at most 3.", "separate_reactants": {"about": "The zero of every level is the cluster alone at 1 mol/L, and the etchant together with its waters at 1 mol/L, each in the continuum.", "cluster": {"centre": "Si2", "centre's_charge": 1.96, "centre's_neighbours": [{"atoms": "Si2–O7", "group": "O(Si), which leaves", "length_ang": 1.622, "bond_order": 0.72, "charge": -1.02, "hydrogen_bonds_accepted": 0}, {"atoms": "Si2–O1", "group": "OH", "length_ang": 1.63, "bond_order": 0.76, "charge": -0.91, "hydrogen_bonds_accepted": 0, "angle_from_the_leaving_atom": 111}, {"atoms": "Si2–O3", "group": "O(Si)", "length_ang": 1.622, "bond_order": 0.72, "charge": -1.02, "hydrogen_bonds_accepted": 0, "angle_from_the_leaving_atom": 109}, {"atoms": "Si2–O5", "group": "O(Si)", "length_ang": 1.616, "bond_order": 0.73, "charge": -1.02, "hydrogen_bonds_accepted": 0, "angle_from_the_leaving_atom": 110}], "highest_filled_eV": -11.045, "lowest_empty_eV": 0.694}, "etchant_with_its_waters": {"molecules": "C₂H₈N₂ + 4 H₂O", "highest_filled_eV": -9.673}}, "mechanism": "associative: the centre takes a new group, and the bond breaks afterwards", "lowest_path_found": [{"point": "the reactants' complex", "molecules": "Si₄H₉O₄⁻ + C₂H₉N₂⁺ + 4 H₂O", "free_energy_at_25_C_kJ_per_mol": {"ωB97M-V": 1.8, "r²SCAN-D4": -4.9, "LC-ωPBE-D3(BJ)": -2.5}, "energy_without_thermal_terms_by_ωB97M-V_kJ_per_mol": -71.6, "centre": "Si2", "centre's_charge": 1.87, "centre's_neighbours": [{"atoms": "Si2–O7", "group": "O(Si), which leaves", "length_ang": 1.661, "bond_order": 0.65, "charge": -1.01, "hydrogen_bonds_accepted": 1}, {"atoms": "Si2–O1", "group": "O", "length_ang": 1.581, "bond_order": 0.95, "charge": -1.03, "hydrogen_bonds_accepted": 3, "angle_from_the_leaving_atom": 111}, {"atoms": "Si2–O3", "group": "O(Si)", "length_ang": 1.641, "bond_order": 0.7, "charge": -1.01, "hydrogen_bonds_accepted": 0, "angle_from_the_leaving_atom": 106}, {"atoms": "Si2–O5", "group": "O(Si)", "length_ang": 1.636, "bond_order": 0.7, "charge": -1.01, "hydrogen_bonds_accepted": 0, "angle_from_the_leaving_atom": 106}]}, {"point": "saddle 1", "what": "Between the two ends of its descents, Si2–O9 forms and H35 moves from N13 to O1.", "unstable_mode_per_cm": "827i", "that_mode_mostly_changes": ["N13–H35", "O1–H35"], "free_energy_at_25_C_kJ_per_mol": {"ωB97M-V": 48.1, "PBE0-D3(BJ)": 48.0, "r²SCAN-D4": 36.9, "LC-ωPBE-D3(BJ)": 44.6}, "energy_without_thermal_terms_by_ωB97M-V_kJ_per_mol": -24.2, "centre": "Si2", "centre's_charge": 1.83, "centre's_neighbours": [{"atoms": "Si2–O7", "group": "O(Si), which leaves", "length_ang": 1.734, "bond_order": 0.56, "charge": -1.01, "hydrogen_bonds_accepted": 0}, {"atoms": "Si2–O1", "group": "OH", "length_ang": 1.634, "bond_order": 0.78, "charge": -0.95, "hydrogen_bonds_accepted": 2, "angle_from_the_leaving_atom": 98}, {"atoms": "Si2–O3", "group": "O(Si)", "length_ang": 1.664, "bond_order": 0.67, "charge": -1.01, "hydrogen_bonds_accepted": 0, "angle_from_the_leaving_atom": 94}, {"atoms": "Si2–O5", "group": "O(Si)", "length_ang": 1.667, "bond_order": 0.67, "charge": -1.01, "hydrogen_bonds_accepted": 0, "angle_from_the_leaving_atom": 94}, {"atoms": "Si2–O9", "group": "OH₂", "length_ang": 2.02, "bond_order": 0.34, "charge": -0.73, "hydrogen_bonds_accepted": 0, "angle_from_the_leaving_atom": 173}], "other_changing_bonds": [{"atoms": "O1–H35", "length_ang": 1.201, "bond_order": 0.43}, {"atoms": "N13–H35", "length_ang": 1.299, "bond_order": 0.42}]}, {"point": "intermediate 1", "what": "an adduct", "molecules": "Si₄H₁₂O₅ + C₂H₈N₂ + 3 H₂O", "free_energy_at_25_C_kJ_per_mol": {"ωB97M-V": 38.6, "PBE0-D3(BJ)": 39.0, "r²SCAN-D4": 31.8, "LC-ωPBE-D3(BJ)": 37.5}, "energy_without_thermal_terms_by_ωB97M-V_kJ_per_mol": -39.7, "centre": "Si2", "centre's_charge": 1.85, "centre's_neighbours": [{"atoms": "Si2–O7", "group": "O(Si), which leaves", "length_ang": 1.747, "bond_order": 0.55, "charge": -1.02, "hydrogen_bonds_accepted": 0}, {"atoms": "Si2–O1", "group": "OH", "length_ang": 1.66, "bond_order": 0.72, "charge": -0.9, "hydrogen_bonds_accepted": 1, "angle_from_the_leaving_atom": 93}, {"atoms": "Si2–O3", "group": "O(Si)", "length_ang": 1.67, "bond_order": 0.67, "charge": -1.02, "hydrogen_bonds_accepted": 0, "angle_from_the_leaving_atom": 93}, {"atoms": "Si2–O5", "group": "O(Si)", "length_ang": 1.67, "bond_order": 0.67, "charge": -1.02, "hydrogen_bonds_accepted": 0, "angle_from_the_leaving_atom": 92}, {"atoms": "Si2–O9", "group": "OH₂", "length_ang": 1.897, "bond_order": 0.41, "charge": -0.73, "hydrogen_bonds_accepted": 0, "angle_from_the_leaving_atom": 175}]}, {"point": "saddle 2", "what": "Between the two ends of its descents, H29 moves from O9 to N10.", "unstable_mode_per_cm": "576i", "that_mode_mostly_changes": ["N10–H29", "O9–H29"], "free_energy_at_25_C_kJ_per_mol": {"ωB97M-V": 35.6, "PBE0-D3(BJ)": 34.7, "r²SCAN-D4": 25.7, "LC-ωPBE-D3(BJ)": 33.3}, "energy_without_thermal_terms_by_ωB97M-V_kJ_per_mol": -37.9, "note": "By ωB97M-V, with the thermal terms, it lies under a neighbouring minimum, and so is no barrier from that side.", "centre": "Si2", "centre's_charge": 1.84, "centre's_neighbours": [{"atoms": "Si2–O7", "group": "O(Si), which leaves", "length_ang": 1.762, "bond_order": 0.53, "charge": -1.02, "hydrogen_bonds_accepted": 0}, {"atoms": "Si2–O1", "group": "OH", "length_ang": 1.669, "bond_order": 0.71, "charge": -0.9, "hydrogen_bonds_accepted": 1, "angle_from_the_leaving_atom": 92}, {"atoms": "Si2–O3", "group": "O(Si)", "length_ang": 1.677, "bond_order": 0.66, "charge": -1.02, "hydrogen_bonds_accepted": 0, "angle_from_the_leaving_atom": 92}, {"atoms": "Si2–O5", "group": "O(Si)", "length_ang": 1.676, "bond_order": 0.66, "charge": -1.02, "hydrogen_bonds_accepted": 0, "angle_from_the_leaving_atom": 91}, {"atoms": "Si2–O9", "group": "OH₂", "length_ang": 1.843, "bond_order": 0.46, "charge": -0.78, "hydrogen_bonds_accepted": 0, "angle_from_the_leaving_atom": 176}], "other_changing_bonds": [{"atoms": "O9–H29", "length_ang": 1.155, "bond_order": 0.48}, {"atoms": "N10–H29", "length_ang": 1.359, "bond_order": 0.37}]}, {"point": "intermediate 2", "what": "an adduct", "molecules": "Si₄H₁₁O₅⁻ + C₂H₉N₂⁺ + 3 H₂O", "free_energy_at_25_C_kJ_per_mol": {"ωB97M-V": 15.2, "PBE0-D3(BJ)": 17.8, "r²SCAN-D4": 12.2, "LC-ωPBE-D3(BJ)": 14.6}, "energy_without_thermal_terms_by_ωB97M-V_kJ_per_mol": -68.3, "centre": "Si2", "centre's_charge": 1.84, "centre's_neighbours": [{"atoms": "Si2–O7", "group": "O(Si), which leaves", "length_ang": 1.773, "bond_order": 0.54, "charge": -1.03, "hydrogen_bonds_accepted": 0}, {"atoms": "Si2–O1", "group": "OH", "length_ang": 1.698, "bond_order": 0.66, "charge": -0.87, "hydrogen_bonds_accepted": 1, "angle_from_the_leaving_atom": 90}, {"atoms": "Si2–O3", "group": "O(Si)", "length_ang": 1.777, "bond_order": 0.51, "charge": -1.01, "hydrogen_bonds_accepted": 1, "angle_from_the_leaving_atom": 177}, {"atoms": "Si2–O5", "group": "O(Si)", "length_ang": 1.685, "bond_order": 0.64, "charge": -1.01, "hydrogen_bonds_accepted": 0, "angle_from_the_leaving_atom": 91}, {"atoms": "Si2–O14", "group": "OH", "length_ang": 1.678, "bond_order": 0.69, "charge": -0.9, "hydrogen_bonds_accepted": 1, "angle_from_the_leaving_atom": 91}]}, {"point": "saddle 3", "what": "Between the two ends of its descents, Si2–O7 breaks.", "unstable_mode_per_cm": "152i", "that_mode_mostly_changes": ["Si2–O7"], "free_energy_at_25_C_kJ_per_mol": {"ωB97M-V": 46.3, "PBE0-D3(BJ)": 47.8, "r²SCAN-D4": 37.8, "LC-ωPBE-D3(BJ)": 48.0}, "energy_without_thermal_terms_by_ωB97M-V_kJ_per_mol": -34.1, "centre": "Si2", "centre's_charge": 1.87, "centre's_neighbours": [{"atoms": "Si2–O7", "group": "O(Si), which leaves", "length_ang": 2.374, "bond_order": 0.2, "charge": -1.02, "hydrogen_bonds_accepted": 2}, {"atoms": "Si2–O1", "group": "OH", "length_ang": 1.653, "bond_order": 0.72, "charge": -0.89, "hydrogen_bonds_accepted": 1, "angle_from_the_leaving_atom": 82}, {"atoms": "Si2–O3", "group": "O(Si)", "length_ang": 1.643, "bond_order": 0.69, "charge": -1.0, "hydrogen_bonds_accepted": 0, "angle_from_the_leaving_atom": 80}, {"atoms": "Si2–O5", "group": "O(Si)", "length_ang": 1.68, "bond_order": 0.63, "charge": -1.02, "hydrogen_bonds_accepted": 0, "angle_from_the_leaving_atom": 180}, {"atoms": "Si2–O14", "group": "OH", "length_ang": 1.632, "bond_order": 0.77, "charge": -0.9, "hydrogen_bonds_accepted": 1, "angle_from_the_leaving_atom": 82}]}, {"point": "the products' complex", "molecules": "Si₃H₈O₄ + C₂H₉N₂⁺ + SiH₃O⁻ + 3 H₂O", "free_energy_at_25_C_kJ_per_mol": {"ωB97M-V": 7.4, "PBE0-D3(BJ)": -4.9, "r²SCAN-D4": -10.3, "LC-ωPBE-D3(BJ)": 3.7}, "energy_without_thermal_terms_by_ωB97M-V_kJ_per_mol": -63.8, "centre": "Si2", "centre's_charge": 1.91, "centre's_neighbours": [{"atoms": "Si2–O7", "group": "O(Si), which leaves", "length_ang": 3.604, "bond_order": 0, "charge": -1.02, "hydrogen_bonds_accepted": 3}, {"atoms": "Si2–O1", "group": "OH", "length_ang": 1.623, "bond_order": 0.78, "charge": -0.94, "hydrogen_bonds_accepted": 1}, {"atoms": "Si2–O3", "group": "O(Si)", "length_ang": 1.633, "bond_order": 0.71, "charge": -1.02, "hydrogen_bonds_accepted": 0}, {"atoms": "Si2–O5", "group": "O(Si)", "length_ang": 1.626, "bond_order": 0.72, "charge": -1.01, "hydrogen_bonds_accepted": 0}, {"atoms": "Si2–O14", "group": "OH", "length_ang": 1.631, "bond_order": 0.76, "charge": -0.94, "hydrogen_bonds_accepted": 1}]}], "barrier": {"at_25_C_kJ_per_mol": {"ωB97M-V": 48.1, "PBE0-D3(BJ)": 52.4, "r²SCAN-D4": 42.7, "LC-ωPBE-D3(BJ)": 50.6, "ωB97M-V in C-PCM": 52.6}, "range_over_the_methods_kJ_per_mol": 9.9, "that_range_as_percent_of_ωB97M-V's_barrier": 21, "by_ωB97M-V_it_runs": "from the separate reactants to saddle 1", "its_parts_by_ωB97M-V_kJ_per_mol": {"energy_in_a_vacuum": -9.8, "the_continuum": -14.4, "zero_point_energy": 7.0, "thermal_enthalpy": -4.7, "minus_T_times_entropy": 70.1}, "the_same_rise_by_the_structures'_B3LYP-D4_kJ_per_mol": 48.6}, "rates": [{"celsius": 25, "barrier_by_ωB97M-V_kJ_per_mol": 48.1, "log10_of_the_rate_per_second_with_1_mol_per_L_of_etchant": {"PBE0-D3(BJ)": 3.6, "r²SCAN-D4": 5.3, "LC-ωPBE-D3(BJ)": 3.9, "ωB97M-V in C-PCM": 3.6}}, {"celsius": 80, "barrier_by_ωB97M-V_kJ_per_mol": 60.4, "log10_of_the_rate_per_second_with_1_mol_per_L_of_etchant": {"ωB97M-V": 3.9, "PBE0-D3(BJ)": 3.9, "r²SCAN-D4": 5.4, "LC-ωPBE-D3(BJ)": 3.9, "ωB97M-V in C-PCM": 3.3}}], "another_path": {"mechanism": "associative: the centre takes a new group, and the bond breaks afterwards", "points": ["the reactants' complex", {"point": "saddle 4", "what": "Between the two ends of its descents, Si2–O9 forms and H27 moves from O9 to N10.", "unstable_mode_per_cm": "758i", "that_mode_mostly_changes": ["N10–H27", "O9–H27"], "free_energy_at_25_C_kJ_per_mol": {"ωB97M-V": 56.2, "PBE0-D3(BJ)": 48.9, "r²SCAN-D4": 38.7, "LC-ωPBE-D3(BJ)": 49.9}, "energy_without_thermal_terms_by_ωB97M-V_kJ_per_mol": -11.7, "centre": "Si2", "centre's_charge": 1.82, "centre's_neighbours": [{"atoms": "Si2–O7", "group": "O(Si), which leaves", "length_ang": 1.754, "bond_order": 0.55, "charge": -1.03, "hydrogen_bonds_accepted": 0}, {"atoms": "Si2–O1", "group": "O", "length_ang": 1.616, "bond_order": 0.84, "charge": -1.01, "hydrogen_bonds_accepted": 3, "angle_from_the_leaving_atom": 98}, {"atoms": "Si2–O3", "group": "O(Si)", "length_ang": 1.676, "bond_order": 0.65, "charge": -1.01, "hydrogen_bonds_accepted": 0, "angle_from_the_leaving_atom": 92}, {"atoms": "Si2–O5", "group": "O(Si)", "length_ang": 1.683, "bond_order": 0.65, "charge": -1.02, "hydrogen_bonds_accepted": 0, "angle_from_the_leaving_atom": 92}, {"atoms": "Si2–O9", "group": "OH₂", "length_ang": 1.991, "bond_order": 0.36, "charge": -0.78, "hydrogen_bonds_accepted": 0, "angle_from_the_leaving_atom": 172}], "other_changing_bonds": [{"atoms": "O9–H27", "length_ang": 1.192, "bond_order": 0.45}, {"atoms": "N10–H27", "length_ang": 1.315, "bond_order": 0.41}]}, {"point": "intermediate 3", "what": "an adduct", "molecules": "Si₄H₁₀O₅²⁻ + C₂H₁₀N₂²⁺ + 3 H₂O", "free_energy_at_25_C_kJ_per_mol": {"ωB97M-V": 44.6, "PBE0-D3(BJ)": 39.0, "r²SCAN-D4": 29.6, "LC-ωPBE-D3(BJ)": 38.4}, "energy_without_thermal_terms_by_ωB97M-V_kJ_per_mol": -36.7, "centre": "Si2", "centre's_charge": 1.81, "centre's_neighbours": [{"atoms": "Si2–O7", "group": "O(Si), which leaves", "length_ang": 1.773, "bond_order": 0.52, "charge": -1.02, "hydrogen_bonds_accepted": 0}, {"atoms": "Si2–O1", "group": "O", "length_ang": 1.634, "bond_order": 0.79, "charge": -1.01, "hydrogen_bonds_accepted": 3, "angle_from_the_leaving_atom": 96}, {"atoms": "Si2–O3", "group": "O(Si)", "length_ang": 1.865, "bond_order": 0.45, "charge": -1.01, "hydrogen_bonds_accepted": 1, "angle_from_the_leaving_atom": 172}, {"atoms": "Si2–O5", "group": "O(Si)", "length_ang": 1.695, "bond_order": 0.62, "charge": -1.01, "hydrogen_bonds_accepted": 0, "angle_from_the_leaving_atom": 89}, {"atoms": "Si2–O9", "group": "OH", "length_ang": 1.697, "bond_order": 0.68, "charge": -0.92, "hydrogen_bonds_accepted": 0, "angle_from_the_leaving_atom": 90}]}, {"point": "saddle 5", "what": "Between the two ends of its descents, H35 moves from N13 to O1.", "unstable_mode_per_cm": "678i", "that_mode_mostly_changes": ["O1–H35", "N13–H35"], "free_energy_at_25_C_kJ_per_mol": {"ωB97M-V": 36.1, "PBE0-D3(BJ)": 30.8, "r²SCAN-D4": 20.5, "LC-ωPBE-D3(BJ)": 30.2}, "energy_without_thermal_terms_by_ωB97M-V_kJ_per_mol": -36.8, "note": "By ωB97M-V, with the thermal terms, it lies under a neighbouring minimum, and so is no barrier from that side.", "centre": "Si2", "centre's_charge": 1.82, "centre's_neighbours": [{"atoms": "Si2–O7", "group": "O(Si), which leaves", "length_ang": 1.767, "bond_order": 0.53, "charge": -1.02, "hydrogen_bonds_accepted": 0}, {"atoms": "Si2–O1", "group": "O", "length_ang": 1.647, "bond_order": 0.75, "charge": -0.96, "hydrogen_bonds_accepted": 3, "angle_from_the_leaving_atom": 95}, {"atoms": "Si2–O3", "group": "O(Si)", "length_ang": 1.846, "bond_order": 0.47, "charge": -1.01, "hydrogen_bonds_accepted": 1, "angle_from_the_leaving_atom": 174}, {"atoms": "Si2–O5", "group": "O(Si)", "length_ang": 1.692, "bond_order": 0.63, "charge": -1.01, "hydrogen_bonds_accepted": 0, "angle_from_the_leaving_atom": 89}, {"atoms": "Si2–O9", "group": "OH", "length_ang": 1.695, "bond_order": 0.68, "charge": -0.92, "hydrogen_bonds_accepted": 0, "angle_from_the_leaving_atom": 90}], "other_changing_bonds": [{"atoms": "O1–H35", "length_ang": 1.272, "bond_order": 0.36}, {"atoms": "N13–H35", "length_ang": 1.232, "bond_order": 0.49}]}, "intermediate 2", "saddle 3", "the products' complex"], "barrier_at_25_C_kJ_per_mol": {"ωB97M-V": 56.2, "PBE0-D3(BJ)": 53.3, "r²SCAN-D4": 43.5, "LC-ωPBE-D3(BJ)": 52.4, "ωB97M-V in C-PCM": 56.0}}, "net_reaction": {"about": "That bond's reaction with the neutral reagent, between separate molecules in the continuum with no explicit water, each at 1 mol/L but for water, which is pure. Against eight measured equilibria, ωB97M-V's net reactions are 28 kJ/mol (109%) too favourable for the four in which HF replaces a borate's OH, and 6 (47%) off on average for the rest.", "smiles": "O + O[Si](O[SiH3])(O[SiH3])O[SiH3] >> O[SiH3] + O[Si](O)(O[SiH3])O[SiH3]", "free_energy_at_25_C_kJ_per_mol": {"ωB97M-V": 3.9, "PBE0-D3(BJ)": 5.3, "r²SCAN-D4": 3.0, "LC-ωPBE-D3(BJ)": 7.3, "CCSD(T)": 6.0}, "energy_without_thermal_terms_by_ωB97M-V_kJ_per_mol": 19.4}, "starts_in_the_search": 10157, "series": ["Si–OSiH₃, with OH or OSiH₃ on the centre, in which what changes is the number of OSiH₃ groups on the centre", "Si(OSiH₃)₂R–OSiH₃, in which what changes is the group R on the centre", "Si(OH)–OSiH₃, with OSiH₃ or NHSiH₃ on the centre, in which what changes is the number of NHSiH₃ groups on the centre", "M(OSiH₃)₂(OH)–OSiH₃, in which what changes is the element M", "Si(OSiH₃)₂(OH)–OSiH₃ with each etchant"], "structures_ang": {"the separate cluster": ["O -2.136 1.673 -0.412", "Si -0.853 0.694 -0.181", "O -0.679 -0.334 -1.424", "Si -0.400 -1.881 -1.924", "O -1.164 -0.119 1.180", "Si -0.639 -0.753 2.608", "O 0.509 1.562 -0.025", "Si 2.131 1.660 -0.311", "H -2.162 2.243 -1.194", "H -0.120 -2.741 -0.749", "H 0.766 -1.879 -2.837", "H -1.598 -2.378 -2.639", "H -0.802 -2.225 2.562", "H 0.788 -0.408 2.813", "H -1.459 -0.191 3.706", "H 2.403 2.894 -1.083", "H 2.575 0.473 -1.080", "H 2.839 1.712 0.989"], "the reactants' complex": ["O 0.413 1.019 1.052", "Si -0.200 1.597 -0.286", "O -1.065 2.973 -0.058", "Si -2.548 3.550 0.354", "O 0.910 1.951 -1.436", "Si 2.471 1.868 -1.939", "O -1.251 0.517 -0.984", "Si -1.755 0.115 -2.507", "O 2.962 1.475 1.736", "N 1.065 -1.559 1.479", "C 2.004 -2.072 0.444", "C 1.387 -2.087 -0.947", "N 0.289 -3.056 -1.064", "O -1.426 -3.021 1.120", "O -1.315 0.726 3.057", "O -2.850 -0.596 1.148", "H 0.661 -4.009 -1.041", "H -2.768 3.403 1.814", "H -2.600 4.984 -0.012", "H -3.607 2.809 -0.375", "H 3.220 3.057 -1.467", "H 3.121 0.639 -1.425", "H 2.473 1.843 -3.421", "H -2.943 -0.754 -2.361", "H -0.681 -0.617 -3.219", "H -2.108 1.336 -3.271", "H 3.449 0.769 1.287", "H 0.195 -2.128 1.530", "H 0.782 -0.550 1.282", "H 1.501 -1.580 2.407", "H 2.886 -1.417 0.449", "H 2.322 -3.082 0.743", "H 0.995 -1.089 -1.186", "H 2.205 -2.285 -1.662", "H -0.166 -2.955 -1.974", "H 2.012 1.326 1.476", "H -1.982 -2.209 1.106", "H -0.937 -3.034 0.248", "H -1.678 1.595 3.283", "H -0.632 0.905 2.348", "H -2.410 -0.143 1.906", "H -2.401 -0.216 0.368"], "saddle 1": ["O 0.162 -0.329 0.727", "Si 0.874 0.644 -0.375", "O -0.058 1.744 -1.207", "Si -0.530 3.272 -0.821", "O 2.380 0.234 -0.958", "Si 3.899 0.664 -0.503", "O 1.491 1.829 0.730", "Si 1.796 2.149 2.292", "O 0.269 -0.595 -1.852", "N -2.392 -0.534 -2.091", "C -3.007 -0.301 -0.775", "C -2.953 -1.542 0.106", "N -1.576 -2.064 0.266", "O 1.801 -2.386 1.364", "O -1.503 0.836 2.530", "O 1.376 -3.037 -1.293", "H -1.542 -2.733 1.039", "H -1.163 3.328 0.520", "H 0.595 4.237 -0.874", "H -1.539 3.670 -1.834", "H 4.145 0.370 0.931", "H 4.169 2.100 -0.756", "H 4.837 -0.147 -1.317", "H 0.780 3.074 2.858", "H 1.828 0.920 3.128", "H 3.122 2.814 2.405", "H -2.858 -1.306 -2.574", "H 0.609 -1.515 -1.720", "H -0.749 -0.642 -1.972", "H -2.521 0.289 -2.684", "H -4.065 0.003 -0.856", "H -2.468 0.526 -0.290", "H -3.335 -1.282 1.103", "H -3.603 -2.331 -0.306", "H -0.674 -1.153 0.473", "H -1.285 -2.584 -0.566", "H 2.699 -2.076 1.555", "H 1.260 -1.563 1.243", "H -0.867 0.438 1.882", "H -1.755 1.681 2.129", "H 0.772 -3.795 -1.321", "H 1.579 -2.906 -0.334"], "intermediate 1": ["O -0.155 -0.182 0.900", "Si 0.422 0.987 -0.127", "O -0.611 2.155 -0.725", "Si -0.868 3.718 -0.283", "O 1.970 0.825 -0.730", "Si 3.411 1.344 -0.126", "O 0.963 2.011 1.180", "Si 0.790 2.072 2.797", "O -0.114 -0.010 -1.650", "N -2.695 -0.273 -1.914", "C -3.353 -0.548 -0.623", "C -3.074 -1.963 -0.129", "N -1.636 -2.239 0.030", "O 2.948 -2.711 -0.105", "O 1.730 -1.722 2.113", "O 1.076 -2.364 -2.044", "H -1.503 -3.051 0.636", "H -1.383 3.838 1.103", "H 0.359 4.541 -0.420", "H -1.899 4.252 -1.208", "H 3.670 0.837 1.243", "H 3.523 2.823 -0.135", "H 4.457 0.794 -1.026", "H -0.629 1.954 3.226", "H 1.563 1.000 3.480", "H 1.307 3.382 3.272", "H -2.987 -0.960 -2.615", "H 0.346 -0.884 -1.792", "H -1.150 -0.152 -1.781", "H -2.995 0.637 -2.270", "H -4.447 -0.416 -0.689", "H -2.978 0.186 0.108", "H -3.559 -2.080 0.851", "H -3.552 -2.688 -0.814", "H -0.720 -0.955 0.545", "H -1.212 -2.490 -0.865", "H 2.568 -2.326 0.727", "H 3.756 -2.204 -0.277", "H 1.047 -1.117 1.727", "H 2.289 -1.151 2.662", "H 1.539 -2.378 -2.895", "H 1.785 -2.492 -1.360"], "saddle 2": ["O -0.162 -0.160 0.932", "Si 0.400 0.992 -0.136", "O -0.623 2.192 -0.704", "Si -0.813 3.761 -0.253", "O 1.961 0.836 -0.726", "Si 3.389 1.378 -0.115", "O 0.962 2.023 1.177", "Si 0.787 2.083 2.792", "O -0.157 0.021 -1.601", "N -2.636 -0.240 -1.926", "C -3.342 -0.557 -0.666", "C -3.066 -1.980 -0.196", "N -1.637 -2.241 0.040", "O 3.059 -2.455 -0.187", "O 1.779 -1.677 2.082", "O 1.042 -2.371 -2.011", "H -1.528 -3.049 0.656", "H -1.309 3.904 1.138", "H 0.440 4.542 -0.407", "H -1.835 4.336 -1.164", "H 3.660 0.876 1.254", "H 3.482 2.859 -0.123", "H 4.449 0.850 -1.012", "H -0.632 1.978 3.225", "H 1.550 1.005 3.480", "H 1.316 3.387 3.272", "H -2.862 -0.929 -2.650", "H 0.304 -0.845 -1.747", "H -1.292 -0.125 -1.764", "H -2.952 0.664 -2.287", "H -4.430 -0.434 -0.792", "H -3.009 0.167 0.093", "H -3.606 -2.124 0.752", "H -3.497 -2.694 -0.923", "H -0.723 -0.930 0.581", "H -1.161 -2.491 -0.830", "H 2.640 -2.188 0.672", "H 3.412 -3.344 -0.033", "H 1.071 -1.085 1.719", "H 2.319 -1.102 2.645", "H 1.452 -2.395 -2.888", "H 1.798 -2.438 -1.371"], "intermediate 2": ["O 2.041 0.138 -0.556", "Si 0.761 1.231 -0.330", "O -0.304 0.037 -1.103", "Si -1.104 0.081 -2.523", "O 0.390 2.332 -1.550", "Si 1.010 3.808 -1.916", "O 1.885 2.385 0.409", "Si 1.889 3.206 1.812", "O 2.228 -1.996 -2.184", "N -2.581 -0.071 1.227", "C -2.577 -1.410 1.830", "C -1.936 -2.451 0.927", "N -0.526 -2.128 0.590", "O -0.136 1.169 1.087", "O 0.892 -4.043 -0.971", "O 0.956 -0.763 2.733", "H 2.878 0.481 -0.213", "H -0.208 0.282 -3.692", "H -1.769 -1.241 -2.688", "H -2.167 1.121 -2.563", "H 2.463 3.755 -2.210", "H 0.764 4.814 -0.853", "H 0.307 4.262 -3.144", "H 0.651 4.003 2.031", "H 2.073 2.323 2.996", "H 3.032 4.160 1.787", "H 1.891 -1.738 -3.055", "H 2.125 -1.189 -1.613", "H -3.077 0.578 1.842", "H -3.105 -0.080 0.348", "H -3.594 -1.771 2.067", "H -2.023 -1.357 2.781", "H -2.486 -2.543 -0.022", "H -1.953 -3.429 1.427", "H 0.025 -1.882 1.434", "H -0.057 -2.922 0.103", "H -1.024 0.697 1.049", "H -0.466 -1.308 -0.065", "H 0.326 -4.487 -1.620", "H 1.367 -3.336 -1.480", "H 0.533 -0.748 3.604", "H 0.603 0.031 2.264"], "saddle 3": ["O 1.664 0.865 -0.386", "Si 0.228 0.794 -1.201", "O 0.264 0.067 -2.674", "Si 0.049 0.529 -4.237", "O 0.140 2.406 -1.665", "Si 1.109 3.723 -1.630", "O 0.349 -1.481 -0.534", "Si -0.470 -2.563 -1.415", "O 1.207 1.495 2.274", "N -2.433 -1.057 1.185", "C -2.022 -1.006 2.595", "C -0.770 -1.823 2.859", "N 0.415 -1.313 2.121", "O -1.168 0.741 -0.358", "O 2.923 -1.586 -0.206", "O -1.272 2.708 1.630", "H 2.194 0.040 -0.286", "H -1.293 1.131 -4.431", "H 1.084 1.509 -4.649", "H 0.167 -0.687 -5.075", "H 2.392 3.475 -2.337", "H 1.414 4.136 -0.236", "H 0.398 4.833 -2.311", "H -0.805 -3.771 -0.597", "H -1.768 -2.047 -1.937", "H 0.303 -3.061 -2.592", "H 1.506 1.388 1.340", "H 1.981 1.805 2.767", "H -3.334 -0.585 1.079", "H -2.595 -2.027 0.903", "H -2.804 -1.390 3.274", "H -1.845 0.047 2.867", "H -0.917 -2.871 2.558", "H -0.538 -1.803 3.933", "H 0.619 -0.318 2.338", "H 1.252 -1.846 2.379", "H -1.507 -0.066 0.149", "H 0.314 -1.402 1.053", "H 3.389 -1.780 -1.033", "H 1.949 -1.736 -0.403", "H -0.413 2.442 2.016", "H -1.356 2.085 0.875"], "the products' complex": ["O 0.204 0.298 -1.057", "Si -1.112 1.040 -0.463", "O -2.046 1.484 -1.726", "Si -3.573 1.736 -2.286", "O -0.712 2.355 0.405", "Si -0.189 3.910 0.489", "O 2.476 0.874 -0.167", "Si 3.316 2.094 -0.819", "O 3.376 -1.606 0.138", "N -2.304 -2.437 -0.328", "C -1.525 -3.490 0.344", "C -0.050 -3.457 -0.021", "N 0.606 -2.176 0.346", "O -1.938 0.051 0.536", "O 1.886 0.908 2.419", "O -0.270 -0.763 2.716", "H 1.151 0.565 -0.701", "H -4.461 0.626 -1.863", "H -4.102 3.016 -1.756", "H -3.516 1.796 -3.764", "H -0.187 4.527 -0.859", "H 1.182 3.932 1.050", "H -1.099 4.667 1.381", "H 2.439 3.007 -1.615", "H 3.987 2.935 0.217", "H 4.389 1.616 -1.744", "H 3.822 -1.882 -0.676", "H 3.109 -0.651 -0.018", "H -3.299 -2.583 -0.144", "H -2.197 -2.510 -1.344", "H -1.896 -4.499 0.095", "H -1.640 -3.360 1.432", "H 0.096 -3.605 -1.102", "H 0.470 -4.266 0.509", "H 1.647 -2.216 0.280", "H 0.335 -1.393 -0.280", "H -2.085 -0.915 0.199", "H 0.362 -1.867 1.311", "H 1.706 1.828 2.662", "H 2.112 0.935 1.441", "H -0.949 -0.403 2.108", "H 0.481 -0.121 2.651"], "saddle 4": ["O -0.014 -0.055 0.717", "Si 0.995 0.820 -0.194", "O 0.587 2.404 -0.559", "Si -0.099 3.227 -1.796", "O 2.244 0.058 -1.026", "Si 3.814 -0.147 -0.581", "O 2.085 1.333 1.081", "Si 2.468 2.808 1.647", "O -0.058 0.364 -1.822", "N -2.506 -0.029 -1.458", "C -2.937 -1.441 -1.499", "C -2.490 -2.234 -0.283", "N -1.015 -2.303 -0.142", "O 0.773 -1.161 2.920", "O -2.312 1.060 1.385", "O -0.129 -3.641 2.248", "H -0.743 -2.949 0.627", "H -1.531 2.884 -1.985", "H -0.020 4.668 -1.440", "H 0.623 3.031 -3.078", "H 3.958 -0.912 0.682", "H 4.554 1.134 -0.469", "H 4.448 -0.941 -1.667", "H 1.301 3.523 2.234", "H 3.476 2.635 2.729", "H 3.073 3.696 0.617", "H -1.219 0.150 -1.654", "H 0.328 -0.383 -2.300", "H -2.746 0.409 -0.557", "H -2.990 0.502 -2.187", "H -2.531 -1.896 -2.417", "H -4.035 -1.509 -1.553", "H -2.885 -1.790 0.642", "H -2.883 -3.257 -0.366", "H -0.583 -1.335 0.139", "H -0.569 -2.636 -1.003", "H 0.516 -0.672 2.064", "H 1.734 -1.067 2.987", "H -1.412 0.675 1.158", "H -2.163 2.013 1.467", "H 0.276 -2.784 2.548", "H 0.616 -4.251 2.144"], "intermediate 3": ["O 0.064 0.333 0.647", "Si 0.949 1.065 -0.516", "O -0.151 0.387 -1.861", "Si 0.306 -0.424 -3.199", "O 2.209 0.205 -1.254", "Si 3.789 0.100 -0.824", "O 2.135 1.785 0.587", "Si 2.122 2.866 1.788", "O 0.517 2.619 -1.045", "N -2.716 0.409 -1.032", "C -3.225 -0.981 -0.875", "C -2.618 -1.710 0.311", "N -1.152 -1.890 0.204", "O 1.295 -0.625 2.714", "O -2.073 1.569 1.493", "O 0.073 -3.055 2.543", "H -0.795 -2.475 0.986", "H 0.853 -1.780 -2.919", "H -0.918 -0.625 -4.029", "H 1.285 0.312 -4.042", "H 3.989 -0.426 0.550", "H 4.533 1.375 -0.979", "H 4.399 -0.880 -1.764", "H 0.826 2.906 2.522", "H 3.190 2.539 2.774", "H 2.388 4.251 1.301", "H -3.297 0.929 -1.699", "H -0.136 2.573 -1.756", "H -1.716 0.424 -1.399", "H -2.713 0.932 -0.128", "H -3.022 -1.517 -1.813", "H -4.312 -0.934 -0.732", "H -2.815 -1.169 1.247", "H -3.097 -2.697 0.381", "H -0.607 -0.920 0.306", "H -0.890 -2.352 -0.673", "H 0.857 -0.195 1.900", "H 2.243 -0.632 2.513", "H -1.192 1.149 1.226", "H -1.904 2.521 1.521", "H 0.598 -2.217 2.650", "H 0.730 -3.747 2.378"], "saddle 5": ["O 0.075 0.231 0.634", "Si 0.966 1.012 -0.509", "O -0.110 0.359 -1.860", "Si 0.345 -0.462 -3.194", "O 2.248 0.195 -1.251", "Si 3.834 0.121 -0.833", "O 2.106 1.703 0.650", "Si 2.076 2.906 1.730", "O 0.514 2.577 -0.980", "N -2.694 0.431 -1.056", "C -3.231 -0.952 -0.911", "C -2.642 -1.699 0.273", "N -1.180 -1.882 0.179", "O 1.228 -0.633 2.813", "O -2.054 1.549 1.517", "O 0.052 -3.102 2.591", "H -0.843 -2.480 0.952", "H 0.894 -1.814 -2.904", "H -0.881 -0.666 -4.018", "H 1.323 0.271 -4.042", "H 4.055 -0.452 0.518", "H 4.531 1.427 -0.936", "H 4.469 -0.798 -1.816", "H 0.744 3.065 2.380", "H 3.072 2.635 2.803", "H 2.429 4.223 1.126", "H -3.259 0.967 -1.724", "H -0.130 2.555 -1.702", "H -1.693 0.427 -1.415", "H -2.690 0.946 -0.150", "H -3.030 -1.482 -1.853", "H -4.318 -0.883 -0.779", "H -2.852 -1.162 1.209", "H -3.144 -2.676 0.329", "H -0.556 -0.830 0.326", "H -0.920 -2.346 -0.696", "H 0.836 -0.239 1.968", "H 2.186 -0.621 2.675", "H -1.189 1.111 1.265", "H -1.852 2.495 1.565", "H 0.553 -2.255 2.710", "H 0.730 -3.772 2.419"]}, "run_times": ["search by a learned potential (OrbMol-v2) plus a model of solvation (42 atoms): 1,147 s on 32 vCPUs (AMD EPYC).", "convergence of saddles, with the descents to their ends, by B3LYP-D4 in C-PCM water, in PySCF, 6 runs (42 atoms): 809 to 3,098 s each on 16 vCPUs (AMD EPYC, Intel Xeon).", "relaxation of the lowest candidates by B3LYP-D4 in C-PCM water, in PySCF, 5 runs (42 atoms): 510 to 1,489 s each on 16 vCPUs (AMD EPYC, Intel Xeon).", "vibrations by B3LYP-D4 in C-PCM water, in PySCF, 22 runs (42 atoms): 1,127 to 1,848 s each on 32 vCPUs (AMD EPYC, Intel Xeon).", "def2-TZVPD single points in PySCF, in four functionals in SMD water, and in ωB97M-V also in C-PCM and a vacuum, 13 runs (42 atoms): 592 to 1,183 s each on 16 vCPUs (AMD EPYC, Intel Xeon).", "search by a learned potential (OrbMol-v2) plus a model of solvation, 3 runs (15 to 24 atoms): 133 to 1,442 s each on 16 vCPUs (AMD EPYC).", "relaxation of the lowest candidates by B3LYP-D4 in C-PCM water, in PySCF, 2 runs (18 to 24 atoms): 288 to 395 s each on 8 vCPUs (AMD EPYC, Intel Xeon).", "vibrations by B3LYP-D4 in C-PCM water, in PySCF, 3 runs (15 to 24 atoms): 145 to 399 s each on 16 vCPUs (AMD EPYC).", "search by a learned potential (OrbMol-v2) plus a model of solvation, 2 runs (3 to 6 atoms): 10 to 18 s each on 4 vCPUs (AMD EPYC).", "relaxation of the lowest candidates by B3LYP-D4 in C-PCM water, in PySCF, 3 runs (3 to 15 atoms): 17 to 315 s each on 4 vCPUs (AMD EPYC, Intel Xeon).", "vibrations by B3LYP-D4 in C-PCM water, in PySCF, 2 runs (3 to 6 atoms): 7 to 21 s each on 4 vCPUs (AMD EPYC).", "def2-TZVPD single points in PySCF, in four functionals in SMD water, and in ωB97M-V also in C-PCM and a vacuum, 5 runs (3 to 24 atoms): 18 to 461 s each on 4 vCPUs (AMD EPYC)."]}